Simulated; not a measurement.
{"series": "Displacing Sb, bonded to 4 Al, in AlSb (zinc blende structure)", "what_changes": "the kick's direction (indexed in cubic axes)", "about": "These values are gathered from the members' own records, and the series may have further members that aren't given here. A pair of members is compared in the methods that have both. The methods disagree on it if two put it in opposite orders, each by more than any stated margin, and it's otherwise too close to tell if one is within that margin. Signs are counted likewise. A percentage is null where the mean size is within the margin. Agreement between methods doesn't show that they're right.", "quantities": [{"quantity": "the threshold displacement energy for any lasting damage, in eV", "methods_and_checks": ["Molecular dynamics in r²SCAN, in VASP, from rest, in cells of about 140 to 200 atoms. The damage may be among any of the crystal's elements, and not only the struck one. In tetrahedral semiconductors this method passed its check against measurements. It sets r²SCAN's least threshold for a vacancy and an interstitial, over 10 to 16 directions, against one study's least threshold for each atom, as measured by irradiation with electrons: Si in Si, 10.4 against 12.9 eV (−19%, Loferski and Rappaport, Phys. Rev. 111, 432 (1958)); Ge in Ge, 9.52 against 14.5 eV (−34%, Loferski and Rappaport, Phys. Rev. 111, 432 (1958)); C in diamond, 31.1 against 35 eV (−11%, Phys. Rev. B 14, 3690 (1976)); C in SiC (3C), 18 against 21 eV (−14%, Limoge, C. R. Physique 9, 370 (2008)); As in GaAs, 10.4 against 10 eV (+4%, Barry et al., IEEE Trans. Nucl. Sci. 37, 1726 (1990)); P in InP, 10.4 against 8 eV (+30%, Massarani and Bourgoin, Phys. Rev. B 34, 2470 (1986)); Ga in GaN, 23.7 against 19 eV (+25%, IEEE Trans. Nucl. Sci. (2002)). The median error is 19%, against a pass mark of 25%. Of the 13 pairs whose measured values differ by a factor of 1.5 or more, 11 are in the right order, against a mark of 80%, and the error in their log ratios is 32% of those ratios' size, against a mark of 50%. Our rule for an empty site was changed after InP's first results had been seen. That is 7 of the 14 atoms that were planned, and the rest were left out for their cost and their little use in chips. Indium in InP wasn't among them, as its two measurements disagree (3 to 4 eV, and 6.7), but our 10.4 eV is at least 55% over both, and with 6.7 the pairs' order would just miss its mark. Our damage may be among any element and has to last only a picosecond or less, whereas a measurement is put down to one element, and sees only defects that last far longer."], "members": [{"member": "about 3° off [1 0 0], 52° from pointing at a bonded neighbour", "r²SCAN": 12.5}, {"member": "about 3° off [1 1 1], 68° from pointing at a bonded neighbour", "r²SCAN": 12.5}, {"member": "about 3° off [−1 −1 −1], 3° from pointing at a bonded neighbour", "note": "The site that is emptied is one of Al. The damage at 10.9 eV lies in a narrow window, since the next stronger kick that was tried, 11.9 eV, left none.", "r²SCAN": 10.4}, {"member": "about 3° off [1 1 0], 33° from pointing at a bonded neighbour", "r²SCAN": 19.7}, {"member": "random direction 1, along [−0.2 −1 −0.57], 29° from pointing at a bonded neighbour", "note": "The site that is emptied is one of Al.", "r²SCAN": 16.4}, {"member": "random direction 2, along [−0.08 −1 −0.75], 33° from pointing at a bonded neighbour", "note": "The site that is emptied is one of Al.", "r²SCAN": 23.7}, {"member": "random direction 3, along [0.32 −0.48 1], 26° from pointing at a bonded neighbour", "note": "The site that is emptied is one of Al.", "r²SCAN": 13.7}, {"member": "random direction 4, along [1 0.08 0.09], 55° from pointing at a bonded neighbour", "r²SCAN": 13.7}, {"member": "random direction 5, along [0.75 0.4 1], 54° from pointing at a bonded neighbour", "note": "At 20.6 eV a site would count as empty if an atom could fill one only from 0.05 bonds nearer, so the threshold for a vacancy may rest on our rule for an empty site.", "r²SCAN": 15.0}, {"member": "random direction 6, along [0.17 −1 0.01], 48° from pointing at a bonded neighbour", "r²SCAN": 13.7}]}, {"quantity": "the threshold displacement energy for a vacancy and an interstitial, in eV", "methods_and_checks": ["Molecular dynamics in r²SCAN, in VASP, from rest, in cells of about 140 to 200 atoms. The damage may be among any of the crystal's elements, and not only the struck one. In tetrahedral semiconductors this method passed its check against measurements. It sets r²SCAN's least threshold for a vacancy and an interstitial, over 10 to 16 directions, against one study's least threshold for each atom, as measured by irradiation with electrons: Si in Si, 10.4 against 12.9 eV (−19%, Loferski and Rappaport, Phys. Rev. 111, 432 (1958)); Ge in Ge, 9.52 against 14.5 eV (−34%, Loferski and Rappaport, Phys. Rev. 111, 432 (1958)); C in diamond, 31.1 against 35 eV (−11%, Phys. Rev. B 14, 3690 (1976)); C in SiC (3C), 18 against 21 eV (−14%, Limoge, C. R. Physique 9, 370 (2008)); As in GaAs, 10.4 against 10 eV (+4%, Barry et al., IEEE Trans. Nucl. Sci. 37, 1726 (1990)); P in InP, 10.4 against 8 eV (+30%, Massarani and Bourgoin, Phys. Rev. B 34, 2470 (1986)); Ga in GaN, 23.7 against 19 eV (+25%, IEEE Trans. Nucl. Sci. (2002)). The median error is 19%, against a pass mark of 25%. Of the 13 pairs whose measured values differ by a factor of 1.5 or more, 11 are in the right order, against a mark of 80%, and the error in their log ratios is 32% of those ratios' size, against a mark of 50%. Our rule for an empty site was changed after InP's first results had been seen. That is 7 of the 14 atoms that were planned, and the rest were left out for their cost and their little use in chips. Indium in InP wasn't among them, as its two measurements disagree (3 to 4 eV, and 6.7), but our 10.4 eV is at least 55% over both, and with 6.7 the pairs' order would just miss its mark. Our damage may be among any element and has to last only a picosecond or less, whereas a measurement is put down to one element, and sees only defects that last far longer."], "members": [{"member": "about 3° off [1 0 0], 52° from pointing at a bonded neighbour", "r²SCAN": 12.5}, {"member": "about 3° off [1 1 1], 68° from pointing at a bonded neighbour", "r²SCAN": 12.5}, {"member": "about 3° off [−1 −1 −1], 3° from pointing at a bonded neighbour", "note": "The site that is emptied is one of Al. The damage at 10.9 eV lies in a narrow window, since the next stronger kick that was tried, 11.9 eV, left none.", "r²SCAN": 10.4}, {"member": "about 3° off [1 1 0], 33° from pointing at a bonded neighbour", "r²SCAN": 26.0}, {"member": "random direction 1, along [−0.2 −1 −0.57], 29° from pointing at a bonded neighbour", "note": "The site that is emptied is one of Al.", "r²SCAN": 16.4}, {"member": "random direction 2, along [−0.08 −1 −0.75], 33° from pointing at a bonded neighbour", "note": "The site that is emptied is one of Al.", "r²SCAN": 23.7}, {"member": "random direction 3, along [0.32 −0.48 1], 26° from pointing at a bonded neighbour", "note": "The site that is emptied is one of Al.", "r²SCAN": 13.7}, {"member": "random direction 4, along [1 0.08 0.09], 55° from pointing at a bonded neighbour", "r²SCAN": 13.7}, {"member": "random direction 5, along [0.75 0.4 1], 54° from pointing at a bonded neighbour", "note": "At 20.6 eV a site would count as empty if an atom could fill one only from 0.05 bonds nearer, so the threshold for a vacancy may rest on our rule for an empty site.", "r²SCAN": 31.1}, {"member": "random direction 6, along [0.17 −1 0.01], 48° from pointing at a bonded neighbour", "r²SCAN": 13.7}]}, {"quantity": "the energy stored in the relaxed damage that the weakest damaging kick leaves, in eV", "methods_and_checks": ["Single points in VASP, without spin, on the damage that r²SCAN's molecular dynamics left, relaxed in r²SCAN. The members' damage may be of different kinds. These energies haven't been checked against measurements."], "members": [{"member": "about 3° off [1 0 0], 52° from pointing at a bonded neighbour", "r²SCAN": 7.42, "PBEsol": 6.26, "RPBE": 6.72, "HSE06": 7.48}, {"member": "about 3° off [1 1 1], 68° from pointing at a bonded neighbour", "r²SCAN": 6.67, "PBEsol": 5.51, "RPBE": 5.64, "HSE06": 6.97}, {"member": "about 3° off [−1 −1 −1], 3° from pointing at a bonded neighbour", "note": "The site that is emptied is one of Al. The damage at 10.9 eV lies in a narrow window, since the next stronger kick that was tried, 11.9 eV, left none.", "r²SCAN": 4.63, "PBEsol": 3.81, "RPBE": 3.88, "HSE06": 4.92}, {"member": "about 3° off [1 1 0], 33° from pointing at a bonded neighbour", "r²SCAN": 3.75, "PBEsol": 3.21, "RPBE": 3.33, "HSE06": 3.84}, {"member": "random direction 1, along [−0.2 −1 −0.57], 29° from pointing at a bonded neighbour", "note": "The site that is emptied is one of Al.", "r²SCAN": 4.64, "PBEsol": 3.81, "RPBE": 3.88, "HSE06": 4.93}, {"member": "random direction 2, along [−0.08 −1 −0.75], 33° from pointing at a bonded neighbour", "note": "The site that is emptied is one of Al.", "r²SCAN": 3.84, "PBEsol": 3.15, "RPBE": 3.17, "HSE06": 4.11}, {"member": "random direction 3, along [0.32 −0.48 1], 26° from pointing at a bonded neighbour", "note": "The site that is emptied is one of Al.", "r²SCAN": 4.64, "PBEsol": 3.81, "RPBE": 3.88, "HSE06": 4.93}, {"member": "random direction 4, along [1 0.08 0.09], 55° from pointing at a bonded neighbour", "r²SCAN": 7.29, "PBEsol": 6.15, "RPBE": 6.66, "HSE06": 7.18}, {"member": "random direction 5, along [0.75 0.4 1], 54° from pointing at a bonded neighbour", "note": "At 20.6 eV a site would count as empty if an atom could fill one only from 0.05 bonds nearer, so the threshold for a vacancy may rest on our rule for an empty site.", "r²SCAN": 3.76, "PBEsol": 3.23, "RPBE": 3.34, "HSE06": 3.84}, {"member": "random direction 6, along [0.17 −1 0.01], 48° from pointing at a bonded neighbour", "r²SCAN": 7.14, "PBEsol": 5.97, "RPBE": 6.21, "HSE06": 7.22}], "agreement": {"margin": 0.2, "all methods": {"on_each_member's_sign": {"agree": 10, "disagree": 0}, "on_each_pair's_order": {"agree": 37, "disagree": 0, "too_close_to_tell": 8}}, "PBEsol against r²SCAN": {"on_each_member's_sign": {"agree": 10, "disagree": 0}, "on_each_pair's_order": {"agree": 37, "disagree": 0, "too_close_to_tell": 8}, "mean_difference": -0.887, "mean_absolute_difference_as_percent_of_the_mean_size": 16.5, "mean_absolute_difference_in_changes_between_members_as_percent_of_their_mean_size": 16.7}, "RPBE against r²SCAN": {"on_each_member's_sign": {"agree": 10, "disagree": 0}, "on_each_pair's_order": {"agree": 37, "disagree": 0, "too_close_to_tell": 8}, "mean_difference": -0.707, "mean_absolute_difference_as_percent_of_the_mean_size": 13.1, "mean_absolute_difference_in_changes_between_members_as_percent_of_their_mean_size": 12.5}, "HSE06 against r²SCAN": {"on_each_member's_sign": {"agree": 10, "disagree": 0}, "on_each_pair's_order": {"agree": 37, "disagree": 0, "too_close_to_tell": 8}, "mean_difference": 0.164, "mean_absolute_difference_as_percent_of_the_mean_size": 3.5, "mean_absolute_difference_in_changes_between_members_as_percent_of_their_mean_size": 8.9}}}]}